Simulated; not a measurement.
{"formula": "Y2Pd9Zn", "space_group": "P4/mmm", "property": "optical response and colour of a metal", "method": {"name": "r²SCAN", "program": "dft", "known_error": "In our tests on 21 metals, its reflectance near 633 nm missed the measured one by 4 percentage points in the median, but by 19 to 28 in copper, TiN and AuAl₂, and in an earlier test by 38 in VN."}, "notes": ["The spectrum is that of independent particles, without local fields or spin–orbit coupling. The free electrons' damping isn't calculated, but taken as 0.1 eV. The transitions between bands are smeared by 0.1 eV, and their lifetimes, which would smooth peaks and dips, are left out.", "A reflectance is a flat surface's at normal incidence, and the colour is that of its mirror reflection in daylight. They and ε are means over polarisations. The film is free-standing and has that mean ε, and the sunlight is AM1.5G. The sphere is far smaller than the wavelength, and a value for a range is a mean over photon energy. The dip is the lowest clear local minimum from 390 to 750 nm, and its place is only rough.", "The lowest plasmon is taken as the first energy at which ε₁ rises through zero with an ε₂ under 2, or under 5 if that zero is sharp. The strongest peak of energy loss can lie far higher. Over 8 eV ε₁ often grazes zero, so the plasmon can be many eV wide, and another zero could have counted. Its energy hasn't been tested against measurement."], "values": {"unscreened_plasma_energy_of_free_electrons_eV": 3.48, "least_unscreened_plasma_energy_over_polarisations_eV": 2.58, "polarisation_of_plasmon_and_onset": "across c", "lowest_plasmon_eV": 9.51, "interband_onset_eV": null, "reflectance_percent": {"450 nm": 58, "550 nm": 51, "633 nm": 46, "650 nm": 46}, "permittivity_at_633_nm": {"ε1": 8.2, "ε2": 17}, "dip_in_reflectance": {"wavelength_nm": 620, "reflectance_percent": 45}, "interband_ε2": {"0.5 eV": 82, "0.75 eV": 38, "1 eV": 22, "1.25 eV": 15, "1.5 eV": 16, "2 eV": 16, "3 eV": 17, "5 eV": 7.7}, "colour_CIELAB": {"L*": 77, "a*": -4, "b*": -7, "C*": 8}, "sunlight_absorbed_by_an_opaque_piece_percent": 45, "daylight_through_a_10_nm_film_percent": 20, "width_of_hyperbolic_range_eV": 0.0, "absorption_of_a_small_sphere_in_water_um2_per_um3": {"400 to 700 nm": 11, "700 to 1350 nm": 7.1}, "mean_interband_ε2_from_800_to_2500_nm": 29}, "structure": {"cell": {"a": 4.064, "c": 11.856}, "sites": [["Y", "2g", 0, 0, 0.3241], ["Pd", "1c", 0.5, 0.5, 0], ["Pd", "2e", 0, 0.5, 0.5], ["Pd", "2h", 0.5, 0.5, 0.3279], ["Pd", "4i", 0, 0.5, 0.1516], ["Zn", "1a", 0, 0, 0]], "relaxed_in": "r²SCAN", "starting_structure": "a calculated one from the Alexandria database"}, "ground_state": {"method": "r²SCAN", "program": "dft", "energy_above_hull_meV_per_atom": 27, "magnetic_order": "none"}, "notes_on_the_results": {"notes": ["The free electrons' plasma energy is 3.48 eV (3.9 across c and 2.6 along c). The plasmon is given for light polarised across c, where the crystal conducts best. That polarisation's ε₁ first rises through zero at 1.25 eV, but with an ε₂ of 14 that is too damped to count as a plasmon. The lowest zero that is sharp, or has little loss, is the plasmon at 9.51 eV.", "Up to 8 eV, the mean ε₂ of the transitions between bands has a local peak of 28 at 2.4 eV. For light polarised across c, the ε₂ of the transitions between bands is already over 1 at 0.3 eV, the lowest energy that is looked at, so no onset is given. A clear window, in which it stays under 1 just above the plasmon, is looked for only where the plasmon lies under 5 eV.", "The absorption of a small sphere of it in water has no strong, clear peak between 0.5 and 5 eV, but rises to 68 μm² per μm³ by 5 eV. The sphere's plasmon needs ε₁ near −3.5 and a small ε₂.", "From 0.3 eV, the lowest energy that is looked at, to 0.43 eV, ε₁ is negative for one polarisation and positive for another, and that is the widest of several such stretches. But to count as hyperbolic it has to be larger in size than ε₂ in both, and no such range is 0.05 eV wide. Within that stretch it comes nearest at 0.30 eV, where ε is −82 + 158i across c and 29 + 132i along c."]}, "run_times": {"this_property": ["r²SCAN single point with independent-particle optics (12 atoms, 324 k-points, 162-point k-mesh for the optics, 214 bands, k·p interpolation between the k-points): 4.2 min on 4 vCPUs (Intel Xeon)."]}}